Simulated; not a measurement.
{"formula": "Sc6Rh2Au", "space_group": "Immm", "property": "relaxed structure and formation energy", "method": {"name": "r²SCAN", "program": "dft", "known_error": "On alloys and other crystals with few anions or none in our tests, it missed measured formation enthalpies by 0.05 eV per atom and volumes by 1.5% on average. Its competing phases and elements may have used any of our builds. Put on one zero, their energies agreed within 0.13 meV per atom in nine of ten, but about one magnetic run in fifty ended in another state."}, "notes": ["A learned potential took the relaxation's first steps, and DFT finished it. No distortion of lower symmetry was looked for, except any that an order of spins or orbitals brings, so the crystal may be unstable against one.", "The values with spin–orbit coupling rest on a further run, with no atom moved. All the others leave it out.", "The hull is built from a list of measured and predicted phases of these elements, in the same method. Most of those were relaxed by a learned potential and then loosely by DFT, which in a few left the potential's cell as it was.", "In our tests the cohesive energies of 22 transition metals missed by 0.4 eV per atom on average, and a compound carries its elements' errors in proportion.", "The states at the Fermi level are averaged over about 0.1 eV.", "A label such as Sc1 counts that element's sites, in the structure's order.", "The formation energy is relative to hcp Sc (ferromagnetic in r²SCAN, unlike the real metal; the moments lower that metal by about 40 meV per Sc atom), fcc Rh and fcc Au.", "Our list of phases has no other structure of this formula, so none was compared."], "structure": {"cell": {"a": 8.727, "b": 8.784, "c": 9.547}, "sites": [["Sc", "8l", 0, 0.2014, 0.1686], ["Sc", "8m", 0.3041, 0, 0.2434], ["Sc", "8n", 0.3185, 0.2813, 0], ["Rh", "4e", 0.1648, 0, 0], ["Rh", "4i", 0, 0, 0.3628], ["Au", "2b", 0, 0.5, 0.5], ["Au", "2d", 0.5, 0, 0.5]], "relaxed_in": "r²SCAN", "before_relaxation": {"source": "a calculated one from the Alexandria database", "space_group": "Immm", "cell": {"a": 8.709, "b": 8.83, "c": 9.606}, "sites": [["Sc", "8l", 0, 0.2039, 0.1694], ["Sc", "8m", 0.303, 0, 0.244], ["Sc", "8n", 0.3177, 0.2811, 0], ["Rh", "4e", 0.1644, 0, 0], ["Rh", "4i", 0, 0, 0.3619], ["Au", "2b", 0, 0.5, 0.5], ["Au", "2d", 0.5, 0, 0.5]]}}, "values": {"formation_energy_eV_per_atom": -0.678, "energy_above_hull_meV_per_atom": 51, "cohesive_energy_eV_per_atom": 4.95, "band_gap_eV": 0.0, "states_at_fermi_level_per_eV_per_atom": 0.83, "unenhanced_sommerfeld_coefficient_mJ_per_K2_per_mol_of_atoms": 1.95, "density_g_per_cm3": 6.1, "volume_Å3_per_atom": 20.33, "magnetic_order": "none", "formation_energy_with_spin_orbit_eV_per_atom": -0.688, "band_gap_with_spin_orbit_eV": 0.0, "states_at_fermi_level_with_spin_orbit_per_eV_per_atom": 0.84, "dimensions_of_bonding": 3, "is_polar": false, "nearest_neighbours_Å": {"Sc–Rh": 2.56, "Sc–Au": 2.88}, "neighbours": {"Sc1": "3 Rh (1 at 2.56 and 2 at 2.79 Å), 1 Au at 3.08 Å and 10 Sc at 3.22 to 3.54 Å", "Sc2": "2 Rh at 2.62 and 2.89 Å, 2 Au at 2.88 and 2.99 Å and 9 Sc at 3.24 to 3.42 Å", "Sc3": "3 Rh at 2.81 Å, 2 Au at 2.93 and 3.38 Å and 9 Sc at 3.17 to 3.54 Å", "Rh1": "8 Sc (2 at 2.62, 4 at 2.79 and 2 at 2.81 Å), 1 Rh at 2.88 Å and 1 Au at 2.93 Å", "Rh2": "8 Sc (2 at 2.56, 4 at 2.81 and 2 at 2.89 Å) and 1 Rh at 2.62 Å", "Au1": "8 Sc (4 at 2.88 and 4 at 2.93 Å) and 2 Rh at 2.93 Å", "Au2": "12 Sc (4 at 2.99, 4 at 3.08 and 4 at 3.38 Å) [icosahedron]"}, "lowest_mixture_of_other_formulas": [{"formula": "Sc11Rh4", "space_group": "Fm-3m", "share_of_atoms": 0.476, "formation_energy_eV_per_atom": -0.601, "structure_is_by_analogy": true}, {"formula": "Sc2Au", "space_group": "Pnma", "share_of_atoms": 0.333, "formation_energy_eV_per_atom": -0.715, "structure_is_from": "the Materials Project"}, {"formula": "ScRh", "space_group": "Pm-3m", "share_of_atoms": 0.191, "formation_energy_eV_per_atom": -1.075, "structure_is_from": "the Materials Project"}], "energy_above_that_mixture_meV_per_atom": 51}, "notes_on_the_results": {"notes": ["No lower state came from starting with parallel or opposed spins. The first, coarse run had moments, which died in the relaxation."]}, "run_times": {"relaxation_and_ground_state": ["The learned potential PET-MAD, first guess at the structure, which DFT may not use (18 atoms): 16 s on 4 vCPUs (Intel Xeon).", "r²SCAN single point, 2 runs (18 atoms): 29 s (96 k-points, light settings) and 62 s (3×3×3 k-mesh, spin-polarised) on 4 vCPUs (Intel Xeon).", "r²SCAN single point, 19 runs: from 11 s (18 atoms, 256 k-points) to 64 s (36 atoms, 48 k-points, spin-polarised, light settings) on 16 vCPUs, summing to 8.0 min.", "r²SCAN relaxation, 2 runs (18 atoms, 108 k-points, spin-polarised, 6 steps): 28 to 38 s each on 16 vCPUs (AMD EPYC).", "r²SCAN single point with band energies (18 atoms, 5×5×5 k-mesh, bands at 102 k-points): 33 s on 16 vCPUs (Intel Xeon).", "r²SCAN single point with density of states (18 atoms, 4×4×4 k-mesh, 8×8×8 k-mesh for the density of states): 10 s on 16 vCPUs (AMD EPYC).", "r²SCAN+SOC single point with density of states (18 atoms, 4×4×4 k-mesh, 8×8×8 k-mesh for the density of states): 87 s on 16 vCPUs (Intel Xeon).", "Together these used 3.1 vCPU-hours."]}}